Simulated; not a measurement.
{"formula": "CaAu2GeSe2S2", "space_group": "C2", "property": "Pockels effect", "method": {"name": "r²SCAN perturbation theory for χ⁽²⁾, the Raman tensors and the Born charges, and r²SCAN+rVV10 finite displacements for the vibrations at Γ, in a clamped cell at 0 K and at low optical frequency", "program": "The DFT code, with our own scripts for combining those by Veithen, Gonze and Ghosez's formula", "known_error": "In our tests on three crystals whose gaps in r²SCAN are under 1.5 eV, CdSe's r was 0.9 times the measured one, GaAs's 1.4 times, and CuCl's had the wrong sign."}, "notes": ["r is in Voigt's notation, with x along a, y along b and z normal to both. Symmetry gives the entries that aren't listed, and all change sign in the inverted crystal.", "Each largest value is over all polarisations of the light and directions of the field. The field's sense, which isn't given, is the one that makes r positive, and its parts' signs follow that.", "A field E changes the refractive index n by −n³rE/2.", "The electrons' and the ions' parts are given for the six largest entries only.", "The values leave out spin–orbit coupling.", "The remaining notes are on the crystal's structure and ground state.", "The gap in r²SCAN+rVV10 is typically 20 to 30% too narrow, by our tests."], "values": {"largest_r_pm_per_V": 1.83, "largest_n3r_pm_per_V": 32.1, "largest_n3r_over_the_permittivity_along_the_field_pm_per_V": 3.84, "of_the_largest_r": {"light_polarised": "at θ = 88° from z and φ = 24° from x", "field": "at θ = 62° from z and φ = −81° from x", "electrons_part_pm_per_V": 1.07, "ions_part_pm_per_V": 0.76, "clamped_permittivity_along_the_field": 10.3, "vibrations_that_give_most": [{"frequency_cm-1": 238, "part_pm_per_V": -0.59, "kinetic_energy": "46% on Se, 29% on Ge and 24% on S"}, {"frequency_cm-1": 29, "part_pm_per_V": 0.47, "kinetic_energy": "47% on Ca, 34% on Se and 10% on Au"}, {"frequency_cm-1": 38, "part_pm_per_V": 0.43, "kinetic_energy": "44% on Ca, 25% on Au, 18% on S and 12% on Se"}]}, "of_the_largest_n3r": {"light_polarised": "at θ = 84° from z and φ = 180° from x", "field": "along b", "refractive_index": 2.617, "r_pm_per_V": 1.79, "electrons_part_pm_per_V": 1.47, "ions_part_pm_per_V": 0.32, "vibrations_that_give_most": [{"frequency_cm-1": 238, "part_pm_per_V": -0.69, "kinetic_energy": "46% on Se, 29% on Ge and 24% on S"}, {"frequency_cm-1": 315, "part_pm_per_V": 0.46, "kinetic_energy": "93% on S"}]}, "r_pm_per_V": {"r12": 1.81, "r41": 1.15, "r63": -1.13, "r43": -1.06, "r32": -0.84, "r22": 0.53, "r61": -0.39, "r52": -0.05}, "electrons_parts_pm_per_V": {"r12": 1.49, "r41": 0.05, "r63": -0.15, "r43": -0.94, "r32": -0.78, "r22": 0.57}, "ions_parts_pm_per_V": {"r12": 0.32, "r41": 1.1, "r63": -0.98, "r43": -0.12, "r32": -0.07, "r22": -0.05}, "refractive_indices_for_light_polarised": {"along b": 2.45, "at θ = 57° from z and φ = 0° from x": 2.537, "at θ = 33° from z and φ = 180° from x": 2.76}}, "structure": {"cell": {"a": 10.697, "b": 7.042, "c": 6.424, "beta": 125.86}, "sites": [["Ca", "2a", 0, 0, 0], ["Au", "2b", 0, 0.287, 0.5], ["Au", "2b", 0, 0.7168, 0.5], ["Ge", "2a", 0, 0.513, 0], ["Se", "4c", 0.1667, 0.3127, 0.9663], ["S", "4c", 0.1487, 0.7007, 0.3454]], "relaxed_in": "r²SCAN+rVV10", "starting_structure": "a calculated one from the Open Quantum Materials Database"}, "ground_state": {"method": "r²SCAN+rVV10", "program": "dft", "energy_above_hull_meV_per_atom": 89, "magnetic_order": "none"}, "notes_on_the_results": {"notes": ["The electrons' response keeps r²SCAN's own gap, which is about 1.3 eV on its k-mesh, though a mesh can miss the band edges. The cell is clamped, as above its acoustic resonances, so the part that a piezoelectric strain adds is left out.", "An assumed error of 0.06 eV/Å² in the force constants could change the largest r by about 0.30 pm/V.", "The ratio of n³r to the clamped permittivity along the field is largest for about the same light and field as n³r. That permittivity is 8.37."]}, "run_times": {"this_property": ["r²SCAN DFPT Raman tensors and χ⁽²⁾ with their ground state (8 atoms, 4×4×4 k-mesh, 7×7×7 k-mesh for the density and further k-points of its own for the field's response): 3.4 min on 16 vCPUs (Intel Xeon).", "r²SCAN+rVV10 finite-difference Γ-point phonons with their ground state (8 atoms, 5×5×5 k-mesh): 2.4 min on 16 vCPUs (Intel Xeon).", "r²SCAN DFPT permittivity and Born charges with their ground state (8 atoms, 5×5×5 k-mesh, further k-points of its own for the field's response): 44 s on 16 vCPUs (AMD EPYC).", "Together these used 1.8 vCPU-hours."]}}